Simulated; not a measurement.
{"formula": "MgGaAl14", "space_group": "Amm2", "property": "orbital make-up of the electronic states", "method": {"name": "r²SCAN, with Löwdin's projections of the states", "program": "our DFT code", "known_error": "In our tests on 61 crystals, our DFT code and VASP agreed within 0.05 eV on a centre and 1 point on a share nine times in ten, but another choice of orbitals often changes a share by 10 to 60% of itself, and typically moves a centre by 0.1 eV, or by 0.3 for an early metal's d and 0.7 for a metal's p."}, "notes": ["Our DFT code projects the states on free atoms' orbitals, made orthogonal by Löwdin's method, and our own script averages over energy, so counts and shares are approximate.", "A shell's centre is the mean energy of the middle 80% of its filled states, over all its element's atoms, and its marks are the means around their 10% and 90% points. Its count includes its share of the bonds, so a formally empty shell has one too.", "Energies are from the Fermi level, and states are counted down to −17 eV. A shell may have gaps between its marks, so its centre is a mean and needn't be a level. Weight in a distant band can pull a mark far out, and the centre too.", "Densities of states are of both spins, and are converged to about 5%, except beside narrow peaks and in dips. Those at the Fermi level are averaged over about 0.1 eV, so beside a steep edge they take in its tail.", "The rest of the states lies in shells that aren't named, such as most elements' outer s, or in no orbital, as between the atoms. Most metals' empty p shells aren't projected on, so their neighbours' counts and shares take in part of that weight."], "structure": {"cell": {"a": 9.399, "b": 5.652, "c": 9.856}, "sites": [["Mg", "2a", 0, 0, 0], ["Ga", "2a", 0, 0, 0.4974], ["Al", "2b", 0.5, 0, 0.0007], ["Al", "2b", 0.5, 0, 0.5008], ["Al", "4c", 0.2491, 0, 0.6663], ["Al", "4c", 0.2529, 0, 0.1684], ["Al", "4d", 0, 0.2492, 0.2504], ["Al", "4e", 0.5, 0.2496, 0.7495], ["Al", "8f", 0.2552, 0.2484, 0.4156]], "relaxed_in": "r²SCAN", "starting_structure": "a calculated one from the Alexandria database"}, "values": {"filled_shells": {"Ga 4s": {"electrons_per_atom": 1.2, "centre_eV": -5.87, "lower_mark_eV": -10.3, "upper_mark_eV": -1.2}, "Ga 4p": {"electrons_per_atom": 2.3, "centre_eV": -4.13, "lower_mark_eV": -8.5, "upper_mark_eV": -0.8}, "Al 3p": {"electrons_per_atom": 2.1, "centre_eV": -4.47, "lower_mark_eV": -9.0, "upper_mark_eV": -0.9}}, "states_at_the_fermi_level_per_eV_per_atom": 0.37, "mean_states_per_eV_per_atom_in_ranges_from_the_fermi_level": {"−1.5 to 0 eV": 0.36, "−0.3 to 0 eV": 0.34, "0 to 0.3 eV": 0.41, "0 to 1.5 eV": 0.4}, "shares_at_the_fermi_level_percent": {"Al 3p": 58, "Ga 4p": 4, "Ga 4s": 2, "the rest": 36}, "states_at_the_fermi_level_per_eV_per_atom_of_its_element": {"Ga 4s": 0.1, "Ga 4p": 0.26, "Al 3p": 0.25}}, "ground_state": {"method": "r²SCAN", "program": "our DFT code", "energy_above_hull_meV_per_atom": 70, "magnetic_order": "none"}, "notes_on_the_results": {"notes": ["Within 1.5 eV of the Fermi level the density of states, per eV and atom and averaged over about 0.1 eV, is highest (0.44) at +1.20 eV. Within 1.5 eV of the Fermi level it is lowest (0.32) at −0.20 eV."]}, "run_times": {"this_property": ["Our DFT code, r²SCAN single point with density of states (16 atoms, 196 k-points, 1,372-point k-mesh for the density of states): 36 s on 16 vCPUs (AMD EPYC)."]}}